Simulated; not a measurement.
{"formula": "Cs2UBr6", "space_group": "Fm-3m", "property": "dielectric response", "method": {"name": "r²SCAN+U (U = 1 eV on uranium) finite displacements for the vibrations and the Born charges, by forces and Berry phases, and HSE06 perturbation theory for the electronic permittivity, at 0 K, in its magnetic order and averaged over that order's domains", "program": "dft", "known_error": "In our tests of this method on magnetic insulators in which HSE06 gave a value, most of them with a U, the electronic permittivity was typically 5% from the measured one (12 crystals, whose mean errors reached 10%), and the static one typically 7% (15, many measured at room temperature, whose mean errors reached 21%)."}, "notes": ["Perturbation theory here doesn't take r²SCAN with spin, so the electronic permittivity is HSE06's, on the same structure.", "The indices and the reflectance, at normal incidence, hold well below the gap and above the vibrations, and the polarisability is by Clausius and Mossotti's relation.", "Tensors have x along a and y in the plane of a and b, and a Born tensor is that of the atom at its site's listed position, with a row for each direction of the field.", "The listed frequencies are harmonic, at Γ and transverse, with each degenerate set given once. Stability away from Γ wasn't calculated.", "The values leave out spin–orbit coupling.", "The remaining notes are on the crystal's structure and ground state.", "The ground state's moments on uranium are the spins alone, without the orbital moments that spin–orbit coupling brings. The real moments on uranium, and their order, may be quite different, or they may vanish.", "In our tests on UO₂, CeO₂ and CeF₃, the gap in r²SCAN+U was about 1 to 3 eV too narrow (against the measured gaps in Chen and Kaltsoyannis, J. Phys. Chem. C 126, 11426, 2022; Lukens et al., Chemical Science, 2023; and Itoh et al., Journal of Luminescence, 2009).", "With spin–orbit coupling a gap in r²SCAN+U is usually too narrow, so it needn't be nearer the real one than the gap without.", "r²SCAN+U can choose the wrong magnetic order, or give one to a crystal that really has none.", "With a U, an order of the f orbitals can distort a crystal far more than it really does."], "caution": "Some of these results are doubtful; see the notes after them.", "structure": {"cell": {"a": 11.227}, "sites": [["Cs", "8c", 0.25, 0.25, 0.25], ["U", "4a", 0, 0, 0], ["Br", "24e", 0.2482, 0, 0]], "relaxed_in": "r²SCAN+U (U = 1 eV on uranium)", "starting_structure": "a calculated one from the Materials Project"}, "values": {"static_permittivity": 6.79, "electronic_permittivity": 3.0, "ionic_permittivity": 3.79, "refractive_index": 1.73, "principal_refractive_indices": [1.732, 1.732, 1.732], "birefringence": 0.0, "reflectance_below_the_gap": 0.072, "electronic_polarisability_Å3_per_formula_unit": 33.8, "static_permittivity_tensor": [[6.79, 0, 0], [0, 6.79, 0], [0, 0, 6.79]], "electronic_permittivity_tensor": [[3.0, 0, 0], [0, 3.0, 0], [0, 0, 3.0]], "born_charges_e": [{"site": "Cs", "mean": 1.32}, {"site": "U", "mean": 3.76}, {"site": "Br", "mean": -1.07, "tensor": [[-1.82, 0, 0], [0, -0.69, 0], [0, 0, -0.69]]}], "infrared_active_frequencies_cm-1": [41, 78, 187], "permittivity_that_each_adds": [2.82, 0.42, 0.56], "other_optical_frequencies_cm-1": [17, 38, 54, 79, 145, 187], "highest_polar_longitudinal_frequency_cm-1": 205}, "measured": ["Measured: highest zone-centre phonon 197 cm⁻¹ (A1g mode)."], "ground_state": {"method": "r²SCAN+U", "program": "dft", "energy_above_hull_meV_per_atom": 0, "magnetic_order": "ferromagnetic", "kind_of_order_is_decided_in_this_method": false}, "notes_on_the_results": {"notes": ["Of the 3.79 that the ions add to the mean permittivity, 2.82 comes from the vibration at 41 cm⁻¹ (kinetic energy 73% Cs, 17% Br and 10% U), 0.56 from that at 187 cm⁻¹ (61% Br and 39% U) and 0.42 from that at 78 cm⁻¹ (73% Br and 27% U). The polar vibrations' mean frequency, weighted by what each adds and taken over inverse squares, is 46 cm⁻¹.", "The lowest optical vibration's kinetic energy is 100% Br, and the highest one's 61% Br and 39% U.", "The lowest frequency is too near zero to tell whether the crystal would distort, since for such a vibration a real one under 20 cm⁻¹ can't be told from an imaginary one.", "The structure's symmetry forbids piezoelectricity.", "For comparison, the crystal was relaxed again and calculated wholly in PBEsol, with a U of 4 eV on uranium. Its volume there is 4.5% smaller. Its gap on the k-mesh is then 2.86 eV. That gives a mean electronic permittivity of 3.37 and a static one of 8.48, with the lowest vibration at 11 cm⁻¹. That relaxation, and any run in PBEsol with phonons or Berry phases, count in this record's times, but not in its values.", "The remaining notes are on the crystal's structure and ground state.", "The crystal's relaxation began in space group I4/mmm with 9 atoms in the primitive cell, and ended within 0.03 Å of the higher symmetry of space group Fm-3m.", "The magnetic order is undecided, since the lowest states are too close to rank with confidence. The spins lie 7.9 Å or more apart and hardly couple, so they would be paramagnetic at all but the lowest temperatures.", "The gap depends on the order: in r²SCAN+U and on the same k-points, another state, with opposed spins and no net moment, has a gap that is 0.09 eV wider.", "An order of the f orbitals strains the crystal by up to 0.4% and shifts atoms by up to 0.01 Å, which is averaged out in the structure that is given."]}, "run_times": {"this_property": ["r²SCAN+U finite-difference Γ-point phonons with their ground state (9 atoms, 48 k-points, spin-polarised): 17 min on 16 vCPUs (Intel Xeon).", "r²SCAN+U single point with Berry-phase polarisation, 6 runs (9 atoms, 4×4×4 k-mesh, spin-polarised): 94 s to 2.6 min each on 4 vCPUs (Intel Xeon), summing to 13 min.", "r²SCAN+U single point with Berry-phase polarisation, 11 runs (9 atoms, 4×4×4 k-mesh, spin-polarised): 40 s to 1.9 min each on 16 vCPUs (Intel Xeon), summing to 14 min.", "HSE06 single point (9 atoms, 16 k-points, spin-polarised): 9.6 min on 16 vCPUs (Intel Xeon).", "HSE06 DFPT permittivity and Born charges with their ground state (9 atoms, 16 k-points, spin-polarised): 25 min on 32 vCPUs (Intel Xeon).", "PBEsol+U single point, 4 runs (9 atoms, spin-polarised): from 11 s (16 k-points, light settings) to 53 s (3×3×3 k-mesh) on 4 vCPUs (AMD EPYC), summing to 94 s.", "PBEsol+U search for the lowest filling of the orbitals, 2 runs (9 atoms, 2×2×2 k-mesh, spin-polarised, light settings): 11 s to 2.5 min each on 4 vCPUs (AMD EPYC).", "PBEsol+U relaxation (9 atoms, 3×3×3 k-mesh, spin-polarised, 12 steps): 5.3 min on 4 vCPUs (AMD EPYC).", "PBEsol+U relaxation (9 atoms, 5×5×5 k-mesh, spin-polarised, 2 steps): 65 s on 16 vCPUs (AMD EPYC).", "PBEsol+U single point with band energies, 3 runs (9 atoms, 5×5×5 k-mesh, spin-polarised): from 14 s (bands at 34 k-points) to 19 s (bands at 83 k-points) on 16 vCPUs (AMD EPYC), summing to 50 s.", "PBEsol+U DFPT Γ-point phonons, permittivity and Born charges with their ground state (9 atoms, 48 k-points, 96-point k-mesh for the field's response in a reduced basis, 576-point k-mesh for the sum of the electric susceptibility, spin-polarised): 8.9 min on 16 vCPUs (Intel Xeon).", "Together these used 29 vCPU-hours."]}}